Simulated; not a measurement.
{"formula": "Sb2F7", "space_group": "P2_1/m", "property": "point defect", "of": {"defect": "Cl on F's site", "site": ["F", "4f", 0.0905, 0.0091, 0.7829]}, "method": {"name": "HSE06 supercell at one k-point, with the atoms held where r²SCAN+rVV10 left them after a search in PBEsol, and corrected for its size", "program": "VASP 6.6.1, with our DFT code for the band gap and the permittivities, and pydefect 0.10.1 for the correction", "known_error": "This sort of defect wasn't checked systematically, but donors' levels deeper than 0.1 eV were 0.3 eV from measured ones on average, and anion vacancies' 0.5 eV."}, "notes": ["VASP then ran HSE06 on six of the defect's structures and on the perfect cell, with the atoms held. Those are the states that were stable in r²SCAN or might become so, and the hybrid hasn't tested any other charge. The valence-band top is the perfect cell's highest level, moved by r²SCAN's step from its k-point to the true top, and the gap of 5.3 eV is HSE06's by our DFT code. These values leave out spin–orbit coupling, which hardly changes the ground state's gap.", "An electron that might trap itself beside it wasn't sought. Only the nearest neighbours are listed, so longer bonds may be left out.", "The remaining notes are on the crystal's structure and ground state.", "The gap of a halide in r²SCAN+rVV10 is typically 25 to 35% too narrow, by our tests."], "caution": "Some of these results are doubtful; see the notes after them.", "structure": {"cell": {"a": 4.664, "b": 10.726, "c": 10.687, "beta": 95.44}, "sites": [["Sb", "2e", 0.0788, 0.25, 0.4776], ["Sb", "2e", 0.6478, 0.25, 0.0795], ["Sb", "4f", 0.3055, 0.5608, 0.2274], ["F", "2e", 0.3424, 0.25, 0.624], ["F", "2e", 0.3667, 0.25, 0.935], ["F", "2e", 0.8087, 0.25, 0.3344], ["F", "2e", 0.8511, 0.25, 0.7868], ["F", "4f", 0.0905, 0.0091, 0.7829], ["F", "4f", 0.1367, 0.6246, 0.4476], ["F", "4f", 0.2434, 0.5803, 0.0414], ["F", "4f", 0.2955, 0.1241, 0.4062], ["F", "4f", 0.367, 0.129, 0.1512]], "relaxed_in": "r²SCAN+rVV10", "starting_structure": "a calculated one from the Materials Project"}, "values": {"host_band_gap_eV": 5.35, "stable_charges": null, "transition_levels": [{"charges": "+2/0", "above_valence_band_eV": 1.56, "below_conduction_band_eV": 3.79}, {"charges": "0/-2", "above_valence_band_eV": null, "below_conduction_band_eV": null}]}, "ground_state": {"method": "r²SCAN+rVV10", "program": "our DFT code", "energy_above_hull_meV_per_atom": 0, "magnetic_order": "none"}, "notes_on_the_results": {"notes": ["Charges from +2 to −2 were calculated, in a supercell of 108 atoms whose images lie 10.7 Å apart. There, at one mean-value k-point, away from Γ, VASP relaxed 19 defect structures with PBEsol, and then, with r²SCAN+rVV10, the best at each charge that the defect held. A relaxation stops, often at its first step in the second functional, once it is predicted to gain under 4 meV more in the first or 8 meV in the second, and that gain is counted. One that runs out of steps may have up to 50 meV left. The size correction (after Kumagai and Oba) uses a static permittivity of 5 to 45 by axis. Of three sites it is on the one that is lowest at a charge of 0, by 0.20 and 0.32 eV in PBEsol. Its other charges were started only there, and on another site its levels may differ. Of the nine sites that F has, only three were calculated.", "The study in r²SCAN has these doubts. At a charge of −2, but for the move of the conduction-band bottom to HSE06's, electrons are bound hardly more deeply than in the perfect crystal, if at all, and may lie on the host. So that charge isn't counted. Whether a charge more negative than 0 is stable isn't known, since that turns on an energy that this method can't give. The hybrid ran only on its structures, so a level beside a charge of −2 isn't settled here either.", "As the Fermi level rises through the gap, the defect's charge seems to go from +2 to 0, then −2. (+2/0) lies 1.56 eV above the valence-band top and 3.79 eV below the conduction-band bottom. It takes more than one electron at once (negative U), and there the charge +1 lies 0.64 eV higher. (0/−2) isn't settled, and came out 3.35 eV above the valence-band top and 2.00 eV below the conduction-band bottom. It takes more than one electron at once (negative U), and there the charge −1 lies 0.97 eV higher.", "Counting from the valence-band top, the study from r²SCAN+rVV10's energies, in the same gap, has (+2/0) at 1.53 eV; (0/−2) at 3.29 eV. Not all of that study's levels are settled.", "At a charge of 0, it has 1 Sb at 2.36 Å, where F had 1 Sb at 1.92 Å. At a charge of −2, it has 2 Sb at 2.50 to 2.81 Å and 3 F at 2.94 to 3.03 Å, where F had 2 Sb at 1.92 to 2.88 Å and 3 F at 2.82 to 2.96 Å, and lies 0.3 Å off the site, and 2 F atoms have moved 0.7 to 0.9 Å off their sites. At a charge of +2, it has 1 Sb at 2.26 Å, where F had 1 Sb at 1.92 Å (of which 1 Sb is now 3.44 Å away), and lies 1.3 Å off the site.", "At a charge of +2, HSE06 leaves a force of 1.0 eV/Å, net of any in the perfect cell, on an atom, so that state might gain up to some tenths of an eV by relaxing.", "HSE06 often makes so wide a gap too narrow, by a few tenths of an eV or, in the widest, by over 2 eV, so levels may lie further from one edge or both than is given, and one just inside the true gap may be missed."]}, "run_times": {"this_property": ["Our DFT code, r²SCAN single point, 2 runs (36 atoms): 13 s (20 k-points) and 61 s (72 k-points) on 4 vCPUs.", "Our DFT code, r²SCAN single point with band energies (36 atoms, 20 k-points, bands at 75 k-points): 3 s on one H100 GPU.", "Our DFT code, r²SCAN single point with band energies, 2 runs (36 atoms): 31 s (20 k-points, bands at 10 k-points) and 81 s (48 k-points, bands at 4 k-points) on 4 vCPUs.", "Our DFT code, HSE06 single point (36 atoms, 12 k-points): 99 s on 16 vCPUs (AMD EPYC).", "Our DFT code, r²SCAN DFPT Γ-point phonons, permittivity and Born charges with their ground state (36 atoms, 20 k-points, further k-points of its own for the field's response): 93 s on 16 vCPUs (AMD EPYC).", "pydefect, finite-size charge corrections, 33 runs: 2 to 18 s each on 4 vCPUs, summing to 2.7 min.", "Its runs, timed or not, include those on the perfect crystal, and the semilocal search for the defect's structures."]}}